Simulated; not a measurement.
{"formula": "CuZn2MnSe4", "space_group": "I-42m", "property": "lattice thermal conductivity", "of": {"temperature_K": 300}, "method": {"name": "the phonons' Boltzmann equation with three-phonon, four-phonon and isotope scattering but none by electrons or spins, and wave-like tunnelling between branches, on forces from r²SCAN", "program": "The DFT code, phono3py 4.13 and FourPhonon 1.3, with our own scripts for the force constants", "known_error": "In our test on six metals, against the lattice's part in published calculations that have the electrons' scattering, three came within 15% and three were about 2 to 4 times too high, and four carbides and nitrides that we checked for their high values were 4 to 9 times too high."}, "notes": ["The crystal is taken as perfectly ordered, and any mixing of its elements on one kind of site, as in a solid solution, would usually lower the conductivity, and greatly if their masses differ widely.", "The conductivity is a mean over directions, for the perfect lattice as it is at 0 K, whether or not that survives to this temperature.", "The force constants were fitted to the forces in 140 randomly displaced supercells, without the long-range forces of Born charges, which need a gap.", "The forces are those of the ferromagnetic state that was calculated, at 0 K. Heat that the spins carry is left out, and so is their scattering of phonons. That scattering would lower the lattice's part, above all where the spins are disordered.", "In r²SCAN the crystal has no gap, or one of under 0.1 eV. Heat that electrons carry, which is most of a good metal's, is left out, and so is their scattering of phonons. In our test, InAs, InSb and black phosphorus, whose calculated gaps are under 0.1 eV, came within 13% of their measured conductivities. Cu, TiC and θ-TaN came within 15% of the lattice's part in published calculations that have that scattering, but W was 4 times as high. Al was about 2 to 3.5 times as high as published even without it. TiN, HfN, TaC and NbC, which were checked for their high values, were 4 to 9 times as high as published lattice parts.", "The strongest bonds set the cubic forces' share, which says little of a loosely held atom.", "The carriers' medians are weighted by the heat that each mode carries, and that of the free path needn't be the product of the other two. These medians follow whichever modes still carry the heat, so more scattering can raise them.", "Branches are counted from the lowest at each wavevector.", "The phonons' mesh has 1,210 wavevectors, and a listed mode's share of the heat is that of all its equivalent wavevectors together. The modes nearest Γ also stand for the longer waves that the mesh misses, so their shares, and those of the lowest frequencies, depend on the mesh. The four-phonon rates are sampled at random, so the lifetime and share of a mode that is scattered mostly that way can be far off.", "Tunnelling between branches is in the conductivity, and is left out of the shares of the heat and of the medians.", "The heat capacity and the diffusivity too are the vibrations' alone.", "The supercells' electrons are smeared by 0.2 eV, which weakens any anomaly that comes from the Fermi surface.", "Wavevectors q are in the reciprocal axes of the conventional cell.", "The remaining notes are on the crystal's structure and ground state.", "Without a U, r²SCAN can turn an insulating sulfide or selenide with moments into a metal, as r²SCAN did GaV₄S₈ in our tests, though most such metals had no gap in HSE06 either.", "r²SCAN can give a metal moments that are too large, or that the real one lacks, and can choose the wrong order."], "caution": "Some of these results are doubtful; see the notes after them.", "values": {"conductivity_W_per_m_K": 9.4, "conductivity_by_axis_W_per_m_K": {"a": 9.1, "b": 9.1, "c": 10}, "isotopically_pure_conductivity_W_per_m_K": 9.6, "conductivity_in_100_nm_grains_W_per_m_K": 4.5, "frequency_below_which_heat_is_carried_in_100_nm_grains_cm-1": {"50%": 51, "90%": 107}, "percent_of_heat_by_the_lowest_three_branches_in_100_nm_grains": 60, "lattice_thermal_diffusivity_mm2_per_s": 5.3, "isochoric_heat_capacity_MJ_per_m3_K": 1.75, "heat_carriers": {"median_free_path_nm": 120, "median_speed_km_per_s": 2.1, "median_lifetime_ps": 57, "percent_of_heat_capacity_that_carries_half_the_heat": 0.94}, "frequency_below_which_heat_is_carried_cm-1": {"50%": 36, "90%": 85}, "percent_of_heat_by_frequency_cm-1": {"0 to 20": 15, "20 to 40": 40, "40 to 60": 23, "60 to 80": 10, "80 to 100": 5, "100 to 120": 3, "over 120": 4}, "percent_of_heat_by_branch": {"1": 25, "2": 26, "3": 27, "4": 3, "5": 2, "6": 3, "7 to 24": 14}, "modes_that_carry_the_most_heat": [{"branch": 3, "at": "q = (1/11, 0, 0)", "equivalent_wavevectors": 4, "frequency_cm-1": 21, "speed_km_per_s": 3.8, "lifetime_ps": 270, "percent_of_heat": 5.8}, {"branch": 3, "at": "q = (1/11, 0, 1/5)", "equivalent_wavevectors": 8, "frequency_cm-1": 34, "speed_km_per_s": 4.1, "lifetime_ps": 110, "percent_of_heat": 5.2}, {"branch": 3, "at": "q = (1/11, 1/11, 1/5)", "equivalent_wavevectors": 8, "frequency_cm-1": 42, "speed_km_per_s": 4.2, "lifetime_ps": 62, "percent_of_heat": 2.6}, {"branch": 2, "at": "q = (1/11, 0, 0)", "equivalent_wavevectors": 4, "frequency_cm-1": 13, "speed_km_per_s": 2.3, "lifetime_ps": 310, "percent_of_heat": 2.4}, {"branch": 3, "at": "q = (0, 0, 1/5)", "equivalent_wavevectors": 2, "frequency_cm-1": 23, "speed_km_per_s": 4.0, "lifetime_ps": 180, "percent_of_heat": 2.4}, {"branch": 3, "at": "q = (1/11, 1/11, 0)", "equivalent_wavevectors": 4, "frequency_cm-1": 32, "speed_km_per_s": 4.0, "lifetime_ps": 110, "percent_of_heat": 2.3}, {"branch": 2, "at": "q = (1/11, 0, 1/5)", "equivalent_wavevectors": 8, "frequency_cm-1": 18, "speed_km_per_s": 2.2, "lifetime_ps": 150, "percent_of_heat": 2.0}, {"branch": 1, "at": "q = (1/11, 0, 1/5)", "equivalent_wavevectors": 8, "frequency_cm-1": 12, "speed_km_per_s": 1.6, "lifetime_ps": 290, "percent_of_heat": 1.9}], "heat_capacity_weighted_anharmonic_linewidth_percent_of_frequency": 1.5, "cubic_forces_at_classical_thermal_displacements_percent_of_harmonic": 25, "four_phonon_percent_of_heat_carrying_phonons_scattering": 19, "tunnelling_percent_of_conductivity": 1}, "structure": {"cell": {"a": 5.593, "c": 11.507}, "sites": [["Cu", "2a", 0, 0, 0], ["Zn", "4d", 0, 0.5, 0.25], ["Mn", "2b", 0, 0, 0.5], ["Se", "8i", 0.2436, 0.2436, 0.1247]], "relaxed_in": "r²SCAN", "starting_structure": "a calculated one from the Alexandria database"}, "ground_state": {"method": "r²SCAN", "program": "dft", "energy_above_hull_meV_per_atom": 39, "magnetic_order": "ferromagnetic"}, "notes_on_the_results": {"notes": ["Its phonons live so long that scattering by electrons, which is left out, may well dominate. So the conductivity may be several times too high, and fall too fast with temperature.", "The conductivity would be 24% higher without four-phonon scattering, and unchanged in the relaxation-time approximation.", "Our own correction for the longest sound waves, which phono3py's mesh samples poorly, gives 13% of the conductivity.", "The grains' walls are taken to scatter every phonon. The conductivity in grains includes 0.14 W/(m K) of tunnelling, which was calculated again with the walls' scattering added to the modes' widths.", "By the fitted force constants, the lowest optical mode at Γ is 71 cm⁻¹, moving the atoms mostly perpendicular to c, with 41% of its kinetic energy on Se, 30% on Zn and 21% on Cu; and the lowest mode of the waves that double the cell, at q = (1/2, 1/2, 0), is 48 cm⁻¹, with 48% of its kinetic energy on Se, 32% on Zn and 14% on Cu. A mode can be low because its atoms are heavy, so these shares needn't show which atom is held most loosely.", "A separate calculation of its harmonic spectrum, by frozen waves, found no imaginary mode at its own wavevectors.", "The remaining notes are on the crystal's structure and ground state.", "The Mn ions lie on a symmetry axis and, by a rough count from the net moment, may have their d level partly filled. Uniform strains that split it led to no clearly lower state, but no run started from a Jahn–Teller distortion that alternates from ion to ion. So r²SCAN could have missed a gap that needs such a distortion, or an order of the orbitals or charges."]}, "run_times": {"this_property": ["Drawing of randomly displaced supercells: 1 s on 4 vCPUs (Intel Xeon).", "r²SCAN single point, 144 runs (spin-polarised): from 23 s (24 atoms, 40 k-points) to 2.1 min (40 atoms, 60 k-points) on 16 vCPUs, summing to 2.3 h.", "phono3py and FourPhonon, phonon Boltzmann transport with three-phonon scattering and randomly sampled four-phonon processes, after a fit of force constants to given forces (8 atoms, 1,210 three-phonon q-points): 2.4 min on 16 vCPUs (AMD EPYC).", "Together these used 37 vCPU-hours."]}}